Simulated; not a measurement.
{"material": "amorphous SiO₂/largely crystalline HfO₂ with an oxide layer of 50% Al and 50% P", "family": "dipole layers between amorphous silica and largely crystalline hafnia", "design": {"dopant": "P", "codopant": "Al", "share": 50}, "added_cations_1e14_per_cm2": {"Al": 3.63, "P": 3.63}, "method": "Learned potentials made this structure. NEP89 quenched the two films, and PET-MAD relaxed them, and then, with every mass set to 25 u, melted the middle of the stack at 5000 K, held it at 3200 K for 4.5 ps, cooled it to 1400 K in 9 ps and then to 100 K, and relaxed it. r²SCAN at 500 eV (PAW, Γ point, dipole correction) then relaxed it for up to 12 steps, towards 0.12 eV/Å. Atoms tagged 0 stayed where the potentials put them, and those tagged 2 moved as one body. The undoped stacks' and crystalline oxides' values were calculated beforehand in the DFT code, with the same PAW files. A threshold shift is the vacuum step of a blank, which is the same stack with a layer of HfO₂, less this stack's. In trials with P alone, no chain of bonds joined the silica to the hafnia in 3 of 16 cells. The shift of such a cell is that of two separate faces with the oxide between them, and not of a bonded gate stack.", "check_against_measurements": "This method missed its check: for six elements, differences between mean shifts were 0.32 V off, where 0.25 was allowed and predicting no change gives 0.44. That supports a large change's direction, and not its size. The other quantities are unchecked. Measured with Al alone, in other stacks: +40 mV for each 10¹⁴/cm² (Suarez-Segovia et al., IEEE Electron Device Letters), and +0.12 V for 0.56 nm of its oxide (Zheng et al., IEEE Transactions on Electron Devices, 2022). No measured shift was compared for P.", "limits": "There is no silicon channel, gate metal or fixed charge, and the layer was put at the interface by hand. The potentials have no explicit long-range electrostatics. PET-MAD's energies favour large dipoles more than r²SCAN's do, so it probably exaggerates differences between layers. The slab's free faces can set its gap. The melt's height is fixed by an assumed volume for each oxide, which the added thickness mostly repeats.", "note": "This is one small glass. Its step scatters from glass to glass by 0.6 to 1.2 V, depending on the layer, so only the mean of many is a prediction. A state's shares are as the DFT code divides it among the atoms, and another division would give other shares.", "zero_of_the_shifts": "The blank only adds HfO₂ to HfO₂, which should shift nothing, yet its vacuum step lies 0.26 ± 0.05 V from that of the stack with no layer, for an unknown cause. So the zero of these shifts is unsure by about that much, and those from the blank were mostly more negative than the measured ones. This layer's mean shift is negative from the blank and positive from the stack with no layer, so the calculation doesn't show which way it moves a threshold.", "threshold_shift_of_all_cells_V": {"mean": -0.025, "standard_error": 0.11, "cells": 124, "mean_from_the_stack_with_no_layer": 0.246}, "r2SCAN": {"vacuum_step_hafnia_less_silica_eV": 0.079, "slab_gap_eV": 3.671, "highest_filled_state_shares": {"O": 0.96, "Si": 0.0, "Hf": 0.04, "Al": 0.0, "P": 0.0}, "lowest_empty_state_shares": {"O": 0.54, "Si": 0.06, "Hf": 0.32, "Al": 0.07, "P": 0.01}, "threshold_shift_V": -1.638, "largest_force_left_eV_per_angstrom": 0.059, "dopants": {"Al": {"effective_coordination_number": 3.95, "oxygen_bond_angstrom": 1.77, "share_of_its_oxygens_on_Si": 0.57, "share_of_its_oxygens_on_Hf": 0.29}, "P": {"effective_coordination_number": 3.97, "oxygen_bond_angstrom": 1.537, "share_of_its_oxygens_on_Si": 0.25, "share_of_its_oxygens_on_Hf": 0.62}}, "Si_O_Si_bridges": 41, "oxygens_on_one_Si": 14, "O_O_bonds": 0}, "structure_from_the_learned_potentials": {"cell_angstrom": [10.5, 10.5, 30.0], "elements": "O O Si O O O O Si Si O O Si O O O Si O O Si Si Si O O Si O O O Si O O Si Si O O O O O Si Si O O O Si Si O O Si O O Si O O O O O O O O O Si O Si Si O O O O Si Si O O Si O Hf O Hf O Hf Hf O O Hf Hf O O O O Hf O O O O O O O Hf O Hf O Hf O Hf O O Hf O O Hf O O O Hf O Hf O O O O O Hf O O O Hf O O O O Hf Hf O Hf Hf Hf O O O Hf O O O O O Hf O Al O Al O O O Al O O O O P O O O Al O O P P O P O", "tags": "011101000101001110010010000011001100010010101110111010100001101011110111112211121121222211222112111112122111222222221111121112121221121222211222111111111111111111111111", "positions_angstrom": [[2.293, 9.936, 7.463], [7.734, 0.927, 10.467], [5.434, 9.035, 11.485], [2.657, 5.57, 10.911], [10.026, 10.475, 7.668], [9.562, 8.48, 11.567], [7.614, 9.796, 6.359], [3.198, 8.731, 6.869], [0.568, 2.601, 8.936], [4.021, 4.545, 13.148], [9.346, 1.275, 5.571], [0.907, 2.154, 15.315], [1.461, 1.271, 8.944], [9.196, 4.045, 5.703], [5.961, 3.08, 12.687], [6.21, 6.459, 10.083], [7.003, 9.007, 11.946], [6.15, 9.936, 8.515], [1.002, 10.329, 8.362], [7.422, 3.165, 13.386], [3.392, 6.002, 7.745], [3.493, 7.612, 8.021], [7.794, 1.957, 14.322], [0.441, 7.893, 6.068], [5.853, 1.203, 6.553], [0.282, 7.858, 7.71], [1.754, 5.787, 7.811], [6.083, 5.442, 7.01], [7.702, 6.823, 10.654], [5.267, 0.002, 10.78], [0.398, 6.431, 8.52], [9.341, 2.633, 6.492], [5.699, 5.203, 11.038], [3.914, 3.289, 10.886], [2.081, 8.043, 5.796], [0.166, 2.857, 7.394], [4.703, 9.292, 6.387], [2.978, 4.268, 9.993], [6.062, 10.117, 6.898], [10.09, 9.16, 5.487], [2.432, 6.175, 14.404], [6.029, 2.026, 9.014], [3.918, 5.629, 14.311], [9.2, 10.286, 6.263], [0.829, 9.358, 9.68], [1.541, 3.704, 9.574], [0.59, 8.901, 11.19], [9.614, 5.577, 7.924], [9.59, 1.02, 12.228], [4.936, 4.043, 11.899], [9.8, 2.477, 9.946], [6.267, 6.156, 8.453], [5.122, 6.711, 14.017], [4.55, 5.86, 6.544], [0.789, 3.71, 14.938], [10.116, 6.56, 5.556], [7.469, 5.895, 6.237], [5.995, 3.833, 7.014], [8.076, 2.392, 7.472], [6.317, 0.586, 9.708], [4.446, 9.003, 12.734], [9.087, 5.544, 6.348], [8.827, 1.943, 11.106], [3.85, 4.76, 8.714], [1.563, 7.758, 11.792], [0.509, 5.419, 12.569], [5.269, 7.75, 10.459], [1.262, 6.205, 11.414], [6.465, 2.39, 7.496], [8.356, 3.202, 12.037], [0.306, 6.394, 10.095], [8.103, 7.824, 11.891], [7.402, 2.232, 19.557], [8.155, 0.382, 20.33], [4.622, 0.548, 22.503], [8.114, 1.81, 24.082], [2.122, 9.208, 14.76], [1.741, 4.013, 19.373], [3.142, 1.438, 17.874], [6.36, 2.961, 24.511], [2.967, 4.698, 20.844], [3.996, 8.8, 14.652], [9.86, 4.396, 22.98], [0.467, 3.922, 17.774], [4.621, 5.798, 22.498], [9.867, 0.519, 24.457], [1.11, 0.553, 22.499], [4.616, 7.057, 24.08], [5.236, 1.529, 17.221], [5.759, 9.739, 18.116], [9.87, 8.211, 24.509], [8.117, 8.526, 22.696], [4.619, 8.525, 22.691], [6.428, 9.84, 20.823], [0.524, 9.632, 18.68], [4.615, 1.81, 24.082], [3.198, 9.876, 18.223], [5.561, 2.926, 19.08], [10.406, 6.358, 15.338], [9.264, 3.252, 18.831], [7.321, 0.268, 16.464], [1.112, 1.811, 24.081], [1.951, 5.955, 18.582], [1.111, 3.277, 22.69], [1.113, 7.061, 24.076], [2.738, 9.896, 20.862], [4.104, 7.78, 19.818], [0.149, 6.003, 17.459], [6.37, 0.52, 24.454], [4.614, 3.272, 22.688], [2.863, 5.768, 24.442], [9.867, 9.648, 22.983], [8.11, 5.803, 22.499], [2.862, 4.391, 22.977], [8.111, 3.276, 22.692], [1.105, 5.801, 22.496], [6.549, 6.154, 16.162], [6.093, 4.177, 17.336], [3.614, 3.419, 18.407], [0.413, 8.398, 15.275], [4.055, 7.675, 16.289], [2.864, 8.208, 24.508], [4.568, 1.341, 19.686], [4.444, 5.884, 20.429], [10.348, 4.138, 20.264], [6.365, 5.768, 24.455], [5.837, 4.491, 20.35], [6.364, 8.21, 24.513], [3.063, 7.791, 17.936], [6.37, 9.643, 22.985], [8.122, 0.553, 22.501], [0.973, 0.285, 20.321], [4.587, 9.858, 19.985], [6.363, 4.395, 22.982], [1.049, 1.427, 13.782], [9.862, 2.962, 24.509], [2.864, 0.519, 24.45], [8.116, 7.058, 24.084], [2.863, 2.96, 24.507], [7.982, 7.066, 13.335], [9.8, 9.856, 20.967], [1.116, 8.528, 22.686], [9.86, 5.769, 24.452], [2.867, 9.644, 22.983], [10.047, 9.847, 14.003], [0.876, 5.283, 14.257], [9.631, 9.072, 16.654], [8.43, 1.481, 15.865], [8.248, 2.84, 16.942], [4.321, 4.971, 15.804], [10.152, 1.387, 15.93], [6.826, 6.254, 14.31], [1.109, 10.196, 12.069], [7.43, 4.515, 14.475], [8.472, 9.63, 18.759], [1.344, 7.718, 16.914], [9.719, 8.956, 18.207], [5.062, 10.152, 15.654], [4.722, 6.076, 18.118], [9.758, 7.468, 18.577], [7.716, 4.424, 16.451], [8.764, 5.187, 17.619], [9.805, 1.503, 19.63], [5.872, 0.127, 16.891], [0.183, 0.378, 13.092], [1.827, 1.881, 19.365], [5.32, 5.45, 16.881], [2.213, 1.784, 16.189]]}, "structure_after_r2SCAN": {"cell_angstrom": [10.5, 10.5, 30.0], "elements": "O O Si O O O O Si Si O O Si O O O Si O O Si Si Si O O Si O O O Si O O Si Si O O O O O Si Si O O O Si Si O O Si O O Si O O O O O O O O O Si O Si Si O O O O Si Si O O Si O Hf O Hf O Hf Hf O O Hf Hf O O O O Hf O O O O O O O Hf O Hf O Hf O Hf O O Hf O O Hf O O O Hf O Hf O O O O O Hf O O O Hf O O O O Hf Hf O Hf Hf Hf O O O Hf O O O O O Hf O Al O Al O O O Al O O O O P O O O Al O O P P O P O", "tags": "011101000101001110010010000011001100010010101110111010100001101011110111112211121121222211222112111112122111222222221111121112121221121222211222111111111111111111111111", "positions_angstrom": [[2.293, 9.936, 7.463], [7.749, 0.927, 10.456], [5.445, 9.043, 11.435], [2.671, 5.593, 10.887], [10.026, 10.475, 7.668], [9.588, 8.571, 11.491], [7.614, 9.796, 6.359], [3.198, 8.731, 6.869], [0.568, 2.601, 8.936], [4.087, 4.607, 13.122], [9.346, 1.275, 5.571], [1.075, 2.242, 15.198], [1.461, 1.271, 8.944], [9.196, 4.045, 5.703], [6.009, 3.099, 12.663], [6.246, 6.473, 10.073], [7.013, 9.032, 11.895], [6.15, 9.936, 8.515], [1.002, 10.329, 8.362], [7.489, 3.232, 13.32], [3.392, 6.002, 7.745], [3.493, 7.612, 8.021], [7.94, 2.034, 14.225], [0.441, 7.893, 6.068], [5.853, 1.203, 6.553], [0.282, 7.858, 7.71], [1.754, 5.787, 7.811], [6.083, 5.442, 7.01], [7.74, 6.866, 10.61], [5.262, 0.02, 10.757], [0.398, 6.431, 8.52], [9.341, 2.633, 6.492], [5.755, 5.208, 11.011], [3.941, 3.309, 10.89], [2.081, 8.043, 5.796], [0.166, 2.857, 7.394], [4.703, 9.292, 6.387], [2.987, 4.27, 10.002], [6.062, 10.117, 6.898], [10.09, 9.16, 5.487], [2.545, 6.299, 14.318], [6.029, 2.026, 9.014], [4.032, 5.743, 14.24], [9.2, 10.286, 6.263], [0.873, 9.337, 9.641], [1.554, 3.691, 9.583], [0.631, 8.947, 11.161], [9.614, 5.577, 7.924], [9.667, 1.1, 12.162], [4.981, 4.064, 11.886], [9.772, 2.492, 9.88], [6.267, 6.156, 8.453], [5.251, 6.782, 13.899], [4.55, 5.86, 6.544], [0.959, 3.798, 14.853], [10.116, 6.56, 5.556], [7.469, 5.895, 6.237], [5.995, 3.833, 7.014], [8.076, 2.392, 7.472], [6.328, 0.59, 9.704], [4.429, 9.014, 12.65], [9.087, 5.544, 6.348], [8.831, 1.974, 11.066], [3.85, 4.76, 8.714], [1.584, 7.796, 11.767], [0.545, 5.479, 12.568], [5.29, 7.753, 10.421], [1.285, 6.24, 11.4], [6.465, 2.39, 7.496], [8.372, 3.27, 11.934], [0.314, 6.398, 10.091], [8.151, 7.885, 11.83], [7.54, 2.415, 19.398], [8.28, 0.572, 20.202], [4.73, 0.769, 22.359], [8.222, 2.031, 23.938], [2.249, 9.371, 14.697], [1.902, 4.155, 19.23], [3.299, 1.566, 17.739], [6.468, 3.182, 24.367], [3.101, 4.874, 20.698], [4.113, 8.944, 14.594], [9.968, 4.617, 22.836], [0.611, 4.102, 17.654], [4.729, 6.019, 22.354], [9.975, 0.74, 24.312], [1.218, 0.774, 22.355], [4.724, 7.278, 23.936], [5.391, 1.674, 17.08], [5.896, 9.884, 17.994], [9.977, 8.432, 24.365], [8.225, 8.747, 22.552], [4.727, 8.746, 22.547], [6.558, 10.041, 20.689], [0.643, 9.84, 18.533], [4.723, 2.031, 23.938], [3.341, 10.017, 18.07], [5.684, 3.085, 18.974], [10.539, 6.466, 15.302], [9.391, 3.435, 18.74], [7.489, 0.416, 16.374], [1.219, 2.032, 23.937], [2.11, 6.119, 18.474], [1.219, 3.498, 22.546], [1.221, 7.282, 23.932], [2.862, 10.085, 20.714], [4.241, 7.948, 19.69], [0.27, 6.183, 17.429], [6.478, 0.741, 24.31], [4.722, 3.493, 22.544], [2.971, 5.989, 24.298], [9.975, 9.869, 22.839], [8.218, 6.024, 22.355], [2.97, 4.612, 22.833], [8.219, 3.498, 22.548], [1.213, 6.022, 22.352], [6.699, 6.273, 16.054], [6.254, 4.301, 17.228], [3.766, 3.57, 18.249], [0.561, 8.51, 15.208], [4.18, 7.769, 16.169], [2.972, 8.429, 24.364], [4.687, 1.492, 19.535], [4.583, 6.055, 20.312], [10.503, 4.343, 20.116], [6.472, 5.989, 24.311], [5.961, 4.645, 20.252], [6.472, 8.431, 24.369], [3.209, 7.932, 17.838], [6.478, 9.864, 22.841], [8.23, 0.774, 22.357], [1.097, 0.469, 20.194], [4.72, 10.015, 19.873], [6.47, 4.616, 22.838], [1.159, 1.536, 13.646], [9.97, 3.183, 24.365], [2.972, 0.74, 24.306], [8.224, 7.279, 23.94], [2.971, 3.181, 24.363], [8.108, 7.148, 13.277], [9.918, 10.046, 20.821], [1.224, 8.749, 22.542], [9.968, 5.99, 24.308], [2.975, 9.865, 22.838], [10.157, 9.944, 13.93], [0.996, 5.384, 14.235], [9.747, 9.172, 16.549], [8.605, 1.609, 15.771], [8.457, 3.006, 16.797], [4.457, 5.097, 15.726], [10.323, 1.476, 15.822], [6.936, 6.336, 14.222], [1.177, 10.268, 11.973], [7.52, 4.598, 14.361], [8.597, 9.822, 18.627], [1.473, 7.874, 16.843], [9.844, 9.128, 18.107], [5.258, 10.272, 15.523], [4.899, 6.213, 18.021], [9.897, 7.656, 18.541], [7.874, 4.575, 16.364], [8.88, 5.36, 17.553], [9.948, 1.699, 19.53], [6.035, 0.274, 16.776], [0.279, 0.469, 13.008], [1.969, 2.035, 19.196], [5.472, 5.574, 16.786], [2.406, 1.868, 16.019]]}, "run_times": ["melt and quench of 2 cells with the learned potential PET-MAD, 64 runs (168 atoms): 2,604 to 7,128 s each on 4 vCPUs (AMD EPYC, Intel Xeon).", "r²SCAN relaxation, 127 runs (168 atoms): 114 to 1,436 s each on 16 vCPUs (AMD EPYC, Intel Xeon).", "HSE06 single point, 4 runs (168 atoms): 409 to 771 s each on 16 vCPUs (AMD EPYC, Intel Xeon)."]}